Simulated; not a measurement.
{"formula": "CaO2", "space_group": "C2/c", "property": "lattice thermal conductivity", "of": {"temperature_K": 600}, "method": {"name": "the phonons' Boltzmann equation with three-phonon, four-phonon and isotope scattering, and wave-like tunnelling between branches, on forces from r²SCAN", "program": "The DFT code, phono3py 4.13 and FourPhonon 1.3, with our own scripts for the force constants", "known_error": "In our tests near 300 K, some in PBEsol, crystals that were too anharmonic for this method or had imaginary modes came out at 0.3 to 4 times the measured value."}, "notes": ["Wavevectors q are in the reciprocal axes of the conventional cell.", "The remaining notes are on the crystal's structure and ground state.", "The gap in r²SCAN is typically 20 to 30% too narrow, by our tests."], "caution": "Some of these results are doubtful; see the notes after them.", "structure": {"cell": {"a": 7.085, "b": 3.557, "c": 6.691, "beta": 118.87}, "sites": [["Ca", "4e", 0, 0.1578, 0.25], ["O", "8f", 0.1662, 0.3433, 0.0197]], "relaxed_in": "r²SCAN", "starting_structure": "a calculated one from the Open Quantum Materials Database"}, "values": {"conductivity_W_per_m_K": null}, "ground_state": {"method": "r²SCAN", "program": "dft", "energy_above_hull_meV_per_atom": 0, "magnetic_order": "none"}, "notes_on_the_results": {"notes": ["The conductivity isn't settled, since in displacements as large as thermal motion's at 600 K the cubic forces are 31.7% of the harmonic ones, and we trust force constants of the lattice at rest only up to 30%. Its phonons' widths are on average 4.0% of their frequencies. The fitted force constants give no imaginary phonon.", "The solution itself came to 6.22 W/(m K), as a mean over directions. That and the figures below may be far off, and count as no values. In our tests, crystals that were too anharmonic mostly came out at 0.4 to 0.9 times their measured conductivities, but CuI at 4 times. The force constants were fitted to the forces in 244 randomly displaced supercells, with Born charges found by perturbation theory with r²SCAN.", "By direction, the solution came to 6.19 W/(m K) along a, 6.40 along b and 5.66 along c, and its principal values are 5.62, 6.40 and 6.63. The lowest lies 13° from c.", "The heat capacity is 3.14 MJ/(m³ K). In displacements as large as classical thermal motion's, the cubic forces are 32% of the harmonic ones. The strongest bonds set that figure, which says little of a loosely held atom. Over all the modes, most of which carry little heat, the phonons' widths are on average 4.0% of their frequencies, and would be 1.6% without four-phonon scattering. Four-phonon collisions make 20% of the scattering of those that carry the heat.", "Half of the heat is carried by phonons below 141 cm⁻¹, and nine tenths below 260, in a spectrum that reaches 890 and whose widest gap runs from 492 to 880. Half is carried by free paths of over 5.9 nm, in modes that hold 3.8% of the heat capacity. Half is carried by phonons that are faster than 3.7 km/s, and half by those that live longer than 1.5 ps. These medians follow whichever modes still carry the heat, so more scattering can raise them.", "By frequency, in steps of 50 cm⁻¹ from zero, the shares of the heat are 14, 21, 18, 17, 17, 7 and 2%, with 4% above 350. By branch, counted from the lowest at each wavevector, the first 6 carry 20, 21, 22, 9, 9 and 7%, and the other 12 together 12%.", "These are the 8 modes with the largest shares of the heat on this mesh of 1,890 wavevectors, each with its number of equivalent wavevectors, its frequency, speed and lifetime, and their joint share: branch 2 at q = (0, 1/15, 1/9), ×4, 36 cm⁻¹, 4.0 km/s, 44 ps, 2.3%; branch 3 at q = (0, 0, 1/9), ×2, 46 cm⁻¹, 7.3 km/s, 21 ps, 2.0%; branch 3 at q = (0, 1/15, 0), ×2, 46 cm⁻¹, 7.2 km/s, 17 ps, 1.7%; branch 3 at q = (1/7, 0, 0), ×2, 58 cm⁻¹, 7.5 km/s, 9.2 ps, 1.0%; branch 1 at q = (0, 1/15, 0), ×2, 23 cm⁻¹, 3.7 km/s, 41 ps, 1.0%; branch 3 at q = (1/7, 1/15, −1/9), ×4, 67 cm⁻¹, 6.9 km/s, 6.0 ps, 1.0%; branch 2 at q = (1/7, 0, −1/9), ×2, 28 cm⁻¹, 4.0 km/s, 27 ps, 0.9%; branch 3 at q = (0, 1/15, 1/9), ×4, 68 cm⁻¹, 7.5 km/s, 4.6 ps, 0.8%. The modes nearest Γ also stand for the longer waves that the mesh misses, so their shares, and those of the lowest frequencies, depend on the mesh. The four-phonon rates are sampled at random, so the lifetime and share of a mode that is scattered mostly that way can be far off.", "It would be 32% higher without four-phonon scattering, 1% higher with one isotope of each element, and 2% lower by relaxation times, which treat every collision as resisting the flow. Tunnelling between modes gives 9% of it, or 0.54 W/(m K), which is left out of the shares of the heat above. Our own correction for the longest sound waves, which phono3py's mesh samples poorly, gives 7% of the conductivity. In grains of 100 nm, whose walls scatter every phonon, it is 5.37 W/(m K), or 86% as much. Of the heat in those grains, tunnelling aside, half is carried below 158 cm⁻¹ and nine tenths below 268, and the lowest three branches carry 58%. With the bulk crystal's tunnelling, the conductivity within such a grain is 5.54 W/(m K) along a, 5.47 along b and 4.81 along c. Tunnelling isn't calculated again for the mean values without four-phonon scattering, with one isotope of each element and in grains, but is held at 0.54 W/(m K).", "By the fitted force constants, the lowest optical mode at Γ is 168 cm⁻¹, moving the atoms mostly along a, with 95% of its kinetic energy on O; and the lowest mode of the waves that double the cell, at q = (0, 0, 1/2), is 97 cm⁻¹, moving the atoms mostly along a, with 55% of its kinetic energy on Ca and 45% on O.", "At 600 K its phonons are strongly damped. Heat then also shifts their frequencies, which is left out, and can change the value by a third or more.", "A separate calculation of its harmonic spectrum, by frozen waves, found no imaginary mode at its own wavevectors."]}, "run_times": {"this_property": ["Drawing of randomly displaced supercells: 2 s on 4 vCPUs (AMD EPYC).", "r²SCAN single point, 246 runs: from 4 s (18 atoms, 2×2×2 k-mesh) to 12 s (30 atoms, 12 k-points) on 4 vCPUs (AMD EPYC), summing to 31 min.", "r²SCAN single point, 2 runs (30 atoms, 3×3×3 k-mesh): 5 to 7 s each on 16 vCPUs (AMD EPYC).", "r²SCAN DFPT permittivity and Born charges with their ground state (6 atoms, 144 k-points, further k-points of its own for the field's response): 10 s on 16 vCPUs (AMD EPYC).", "phono3py and FourPhonon, phonon Boltzmann transport with three-phonon scattering and randomly sampled four-phonon processes, after a fit of force constants to given forces (6 atoms, 1,890 three-phonon q-points): 5.0 min on 16 vCPUs (AMD EPYC).", "Together these used 3.5 vCPU-hours."]}}